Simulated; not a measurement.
{"formula": "C3H4F3NO", "space_group": "P2_1/c", "property": "refractive index and optical absorption", "method": {"name": "r²SCAN+rVV10 by independent particles, moved to HSE06's gap, without excitons, local fields, phonons or spin–orbit coupling", "program": "dft", "known_error": "In our tests on three crystals of molecules or rare-gas atoms the refractive index was 6 to 9% too high, partly because their relaxed cells are denser than the measured ones."}, "notes": ["Local fields, which are strong in a molecule or a molecular ion, would lower the index most along its bonds, and can halve the birefringence, though they hardly changed a carbonate's.", "The onsets rest on HSE06's gap, which is too narrow in such crystals, and leave out excitons, which lower a real edge and so take back much of that error, or reverse it. In our two tests, that gap lay 0.3 and 0.4 eV above the measured edge of absorption.", "The remaining notes are on the crystal's structure and ground state.", "In a crystal of molecules, the gap in r²SCAN+rVV10 was typically 35 to 45% narrower than by G₀W₀ in our tests."], "values": {"refractive_index_at_long_wavelengths": 1.49, "electronic_permittivity": 2.22, "refractive_index_at_589_nm": 1.5, "refractive_index_at_589_nm_by_polarisation": {"at 18° from c": 1.41, "along b": 1.49, "at 38° from a": 1.6}, "birefringence_at_long_wavelengths": 0.174, "birefringence_at_589_nm": 0.185, "abbe_number": 63, "onset_of_direct_absorption_at_1_per_μm_eV": 6.74, "onset_above_band_gap_eV": 0.0, "onset_of_direct_absorption_at_10_per_μm_eV": 6.77, "direct_absorption_at_589_nm_per_μm": 0, "efficiency_of_an_ideal_solar_cell_0.5_μm_thick_by_direct_absorption_percent": 0.0}, "structure": {"cell": {"a": 4.681, "b": 16.463, "c": 6.492, "beta": 109.58}, "sites": [["C", "4e", 0.0432, 0.2449, 0.0433], ["C", "4e", 0.2747, 0.6244, 0.524], ["C", "4e", 0.2818, 0.5733, 0.7189], ["H", "4e", 0.0446, 0.1902, 0.505], ["H", "4e", 0.0942, 0.6015, 0.3813], ["H", "4e", 0.4007, 0.7418, 0.6586], ["H", "4e", 0.4921, 0.6178, 0.4986], ["O", "4e", 0.2666, 0.2102, 0.171], ["N", "4e", 0.221, 0.7085, 0.5594], ["F", "4e", 0.0106, 0.5713, 0.7504], ["F", "4e", 0.3569, 0.004, 0.1935], ["F", "4e", 0.5161, 0.1015, 0.5945]], "relaxed_in": "r²SCAN+rVV10", "starting_structure": "a measured one from the Crystallography Open Database"}, "ground_state": {"method": "r²SCAN+rVV10", "program": "dft", "energy_above_hull_meV_per_atom": 203, "magnetic_order": "none"}, "notes_on_the_results": {"notes": ["Every transition is moved up by 1.22 eV, which makes the least direct gap 6.74 eV, as in HSE06. That is also its band gap.", "The transition across r²SCAN+rVV10's least direct gap, at Γ, is allowed: its Kane energy 2|p|²/m is 1.24 eV, as a mean over polarisations. Several states lie at each end, and the Kane energy is summed over those at one end.", "Some polarisation reaches 1 per μm at 6.74 eV, and at 6.98 eV all of them do, a spread of 0.25 eV. The first polarisation lies at 53° from a and the last along b, 90° apart.", "Up to 14 eV, the mean ε₂, smoothed by 0.1 eV, has peaks of 2.4 at 7.3 eV, 1.2 at 10.0 eV and 0.98 at 11.1 eV.", "The remaining notes are on the crystal's structure and ground state.", "Its volume ends 7% smaller than in the measured structure from which it began. The calculation leaves out thermal and zero-point expansion."]}, "run_times": {"this_property": ["HSE06 single point with band energies (48 atoms, 12 k-points, bands at 7 k-points): 22 s on 16 vCPUs (AMD EPYC).", "r²SCAN+rVV10 single point with independent-particle optics (48 atoms, 40 k-points, 20-point k-mesh for the optics, 218 bands, k·p interpolation between the k-points): 33 s on 16 vCPUs (AMD EPYC).", "r²SCAN+rVV10 single point with independent-particle optics (48 atoms, 40 k-points, 1 k-point for the optics, 84 empty bands): 29 s on 16 vCPUs (AMD EPYC).", "Together these used 22 vCPU-minutes."]}}